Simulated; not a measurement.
{"material": "amorphous B₄₁Al₄₀Si₁₉ oxide", "nominal_atomic_percent": {"Al": 15.41, "B": 15.8, "O": 61.46, "Si": 7.32}, "how_its_cells_were_made": "The learned potential PET-MAD-S 1.6 cooled 6 melts of about 100 atoms (starting temperature 3300 to 4000 K) at 91 to 110 K/ps, with its pressure corrected to DFT's, to 45% of their starting temperature, and then to 300 K in a few ps. VASP, in r²SCAN+rVV10 without spin, then relaxed each glass's atoms and volume at 0 K. Springs kept the hot anions from pairing. So fast a quench leaves more disorder than a real glass has, and the composition may really crystallise or unmix.", "cell": "Number 5 of 6. One cell's values scatter about the glass's.", "atoms_in_the_cell": {"Al": 15, "B": 15, "O": 61, "Si": 8}, "structure": {"method": "A learned potential's quench, last relaxed in r²SCAN+rVV10 by our DFT code.", "cubic_cell_side_angstrom": 10.527, "positions_angstrom": {"Al": [[0.66, 1.12, 2.07], [10.17, 7.95, 6.16], [8.63, 4.51, 8.88], [8.02, 4.17, 1.43], [1.78, 7.36, 0.52], [6.47, 6.18, 2.31], [2.22, 8.55, 5.27], [5.92, 10.34, 4.25], [5.29, 7.18, 4.65], [1.67, 5.29, 5.31], [1.98, 1.16, 9.47], [4.95, 0.65, 0.01], [6.88, 9.29, 10.07], [6.37, 2.99, 3.47], [3.2, 6.95, 3.0]], "B": [[3.66, 9.21, 9.98], [5.67, 9.11, 6.63], [8.59, 10.4, 3.41], [8.21, 6.81, 4.61], [4.41, 4.96, 6.36], [0.17, 2.58, 4.84], [10.33, 0.24, 5.39], [1.57, 5.45, 8.07], [10.16, 6.74, 8.7], [1.94, 5.13, 2.28], [1.44, 3.0, 3.27], [6.91, 2.21, 5.77], [1.68, 9.28, 2.62], [5.77, 6.74, 7.5], [1.31, 10.08, 7.21]], "O": [[7.4, 2.32, 2.08], [9.28, 0.0, 4.56], [9.15, 0.35, 2.19], [6.79, 4.49, 2.66], [8.28, 4.76, 7.22], [1.65, 3.84, 2.18], [5.4, 6.12, 6.28], [4.73, 4.14, 9.87], [7.15, 1.87, 7.05], [0.04, 7.43, 0.76], [1.51, 9.45, 3.95], [9.63, 3.67, 1.06], [5.06, 9.26, 10.15], [8.77, 5.54, 4.74], [6.08, 6.02, 8.58], [0.09, 2.32, 3.28], [9.76, 7.59, 7.79], [4.3, 1.58, 1.28], [8.04, 8.24, 0.2], [1.32, 3.52, 4.64], [0.91, 6.32, 8.96], [8.76, 1.51, 10.46], [1.1, 7.18, 5.57], [5.84, 6.24, 0.66], [6.7, 0.14, 0.73], [4.87, 6.49, 3.04], [8.32, 6.05, 1.58], [2.47, 5.9, 1.28], [7.06, 3.53, 5.25], [9.92, 3.37, 9.02], [1.16, 10.07, 1.68], [3.41, 5.15, 5.55], [0.1, 9.74, 6.33], [2.82, 5.16, 8.52], [2.27, 1.76, 2.99], [6.53, 1.43, 4.74], [5.56, 1.46, 9.11], [4.65, 3.95, 7.25], [2.87, 8.15, 9.94], [4.65, 2.86, 3.52], [9.55, 3.15, 5.4], [4.42, 0.19, 3.51], [5.78, 8.84, 5.29], [3.24, 0.02, 9.99], [7.34, 9.93, 3.33], [7.34, 4.33, 10.16], [1.92, 5.79, 3.52], [5.5, 10.42, 6.93], [0.8, 1.76, 0.28], [9.17, 6.14, 9.55], [1.0, 5.01, 6.94], [1.06, 0.3, 8.27], [8.79, 7.87, 5.14], [7.4, 10.13, 8.63], [0.51, 1.36, 5.5], [2.84, 2.53, 8.86], [3.59, 7.75, 4.6], [2.41, 9.47, 6.75], [5.77, 8.1, 7.56], [7.0, 6.91, 3.94], [2.41, 8.22, 2.08]], "Si": [[8.51, 4.3, 5.72], [9.96, 2.62, 10.42], [9.04, 7.03, 0.5], [3.73, 3.82, 8.64], [7.94, 1.04, 1.24], [5.91, 5.21, 9.99], [3.93, 1.59, 2.83], [6.45, 0.73, 8.01]]}}, "density": {"method": "The volume that VASP's r²SCAN+rVV10 gave after the learned potential's quench.", "known_error": "It was 4% from the measured density (root mean square) in 45 oxide glasses and dense films.", "g_per_cm3": 2.52}, "thermal_conductivity": {"method": "Calculated by the harmonic theory of Allen and Feldman, in r²SCAN+rVV10 without spin, by our plane-wave PAW DFT code. That relaxed the cell's atoms again at its volume, to 0.003 eV/Å, and found its force constants by perturbation theory, at 500 eV and Γ. They were interpolated to 4×4×4 wavevectors, with the long-ranged forces of the Born charges. A mode's diffusivity sums its couplings to the others by the heat flux, and we gave that sum's delta function a Gaussian's standard deviation of 1.7 meV, which is four spacings of the lower half of the modes. The modes have Bose–Einstein statistics, and the structure is frozen at every temperature. Anharmonicity, the long free paths of sound waves, any electrons' heat and a film's interfaces are left out.", "known_error": "It usually reads low, and it failed its check on films. For about 55 bulk oxide glasses at room temperature, it gave a median 0.8 of the measured value, and 0.65 to 1.1 for eight in ten. About a quarter of those were measured as diffusivities, which we multiplied by our own heat capacities. For 19 oxide and nitride films the median was 0.8 too, but that range was 0.5 to 1.6, and it predicted the changes between one laboratory's films no better than assuming none. In–Zn and In–Ga–Zn oxides read 0.45 to 0.75, and no oxide of Hf or Zr could be checked. Other temperatures are nearly unchecked, and the cold values can be much lower still, as Si₃N₄'s was at 100 K.", "at_300_k_w_per_m_k": 0.888, "along_x_y_and_z_at_300_k_w_per_m_k": [0.913, 0.894, 0.856], "by_temperature_w_per_m_k": {"100 K": 0.404, "150 K": 0.584, "200 K": 0.716, "250 K": 0.814, "300 K": 0.888, "400 K": 0.987, "500 K": 1.05, "600 K": 1.09}}, "dielectric_response": {"method": "Perturbation theory in r²SCAN+rVV10 by our DFT code, on a shifted 2×2×2 mesh, with the ions' part from the harmonic modes at Γ. One soft mode can dominate that part in a cell.", "known_error": "These weren't themselves checked against measurements. In 356 oxide cells both constants were a median 2% above those of a method in VASP, whose static constant erred by about 25% against measured oxides. That one was 1.6 to 1.8 times too high for five of nine films with much La or Zr, and only 0.4 to 0.6 of the four highest measured constants, those of Nb₂O₅, SrTa₂O₆, LaLuO₃ and a bismuth borate.", "electronic_dielectric_constant": 2.44, "static_dielectric_constant": 5.65, "mean_born_charges_e": {"Al": 2.8, "B": 2.2, "O": -1.64, "Si": 3.16}}, "run_times": ["r²SCAN+rVV10 relaxation, perturbation theory with a field and Allen–Feldman sums in our DFT code (99 atoms): 318 s on 16 vCPUs (AMD EPYC)."]}